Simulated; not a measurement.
{"formula": "CuMoO4", "space_group": "P-1", "property": "shifts of the vibrations at Γ with pressure", "method": {"name": "harmonic modes at Γ, from force constants by displacements in r²SCAN, in cells with 2% less and more volume, with the shape and atoms relaxed, in the same magnetic order", "program": "The DFT code, with our own scripts for the modes and their slopes", "known_error": "We haven't tested a magnet's slopes against measurement, but in 14 insulators without moments, half of 62 measured slopes, all under 10 cm⁻¹ per GPa, were met within 0.4."}, "notes": ["A Grüneisen parameter is −d ln ν/d ln V, and a slope is that times the frequency over the bulk modulus, both at zero pressure and 0 K.", "In our tests, two codes' Grüneisen parameters differed by up to 0.15 for lines above 170 cm⁻¹, and mostly by up to 0.4 for those from 90 to 150, and none under 90 was compared. For a line near 90 cm⁻¹ that pressure softens fast, they were −5.9 and −4.4.", "Polar modes are taken at their transverse frequencies.", "The cell's angles change too, so the axes' changes needn't add up to the volume's.", "The remaining notes are on the crystal's structure and ground state.", "A non-collinear magnetic order, of which none was calculated, may be lower.", "r²SCAN can choose the wrong magnetic order, or give one to a crystal that really has none."], "caution": "Some of these results are doubtful; see the notes after them.", "structure": {"cell": {"a": 4.743, "b": 4.859, "c": 5.881, "alpha": 88.54, "beta": 80.58, "gamma": 86.97}, "sites": [["Cu", "2i", 0.011, 0.2476, 0.3464], ["Mo", "2i", 0.464, 0.2565, 0.8247], ["O", "2i", 0.2337, 0.9028, 0.3796], ["O", "2i", 0.2482, 0.4317, 0.6466], ["O", "2i", 0.2807, 0.9543, 0.9084], ["O", "2i", 0.2885, 0.4261, 0.1225]], "relaxed_in": "r²SCAN", "starting_structure": "a measured one from the Crystallography Open Database"}, "values": {"highest_mode_slope_cm-1_per_GPa": 1.4, "highest_mode_gruneisen_parameter": 0.12, "least_gruneisen_parameter_of_modes_from_50_cm-1": null, "modes": [{"frequency_cm-1": 107, "symmetry": "Ag", "allowed_in": "Raman", "gruneisen_parameter": null, "slope_cm-1_per_GPa": null, "kinetic_energy_and_motion": "Cu 85%"}, {"frequency_cm-1": 117, "symmetry": "Au", "allowed_in": "infrared", "gruneisen_parameter": null, "slope_cm-1_per_GPa": null, "kinetic_energy_and_motion": "Cu 65%, O 18%, Mo 17%"}, {"frequency_cm-1": 145, "symmetry": "Ag", "allowed_in": "Raman", "gruneisen_parameter": 0.6, "slope_cm-1_per_GPa": 1.1, "kinetic_energy_and_motion": "Mo 51%, Cu 35%"}, {"frequency_cm-1": 160, "symmetry": "Ag", "allowed_in": "Raman", "gruneisen_parameter": 0.7, "slope_cm-1_per_GPa": 1.6, "kinetic_energy_and_motion": "Mo 59%, Cu 24%, O 16%"}, {"frequency_cm-1": 177, "symmetry": "Au", "allowed_in": "infrared", "gruneisen_parameter": 1.24, "slope_cm-1_per_GPa": 2.9, "kinetic_energy_and_motion": "O 54%, Mo 24%, Cu 23%"}, {"frequency_cm-1": 182, "symmetry": "Ag", "allowed_in": "Raman", "gruneisen_parameter": 1.47, "slope_cm-1_per_GPa": 3.6, "kinetic_energy_and_motion": "O 73%, Mo 18%"}, {"frequency_cm-1": 207, "symmetry": "Ag", "allowed_in": "Raman", "gruneisen_parameter": 0.59, "slope_cm-1_per_GPa": 1.6, "kinetic_energy_and_motion": "Mo 43%, Cu 31%, O 26%"}, {"frequency_cm-1": 214, "symmetry": "Au", "allowed_in": "infrared", "gruneisen_parameter": 0.84, "slope_cm-1_per_GPa": 2.4, "kinetic_energy_and_motion": "O 82%, Cu 15%"}, {"frequency_cm-1": 228, "symmetry": "Ag", "allowed_in": "Raman", "gruneisen_parameter": 0.87, "slope_cm-1_per_GPa": 2.6, "kinetic_energy_and_motion": "Cu 46%, O 44%"}, {"frequency_cm-1": 248, "symmetry": "Au", "allowed_in": "infrared", "gruneisen_parameter": 0.8, "slope_cm-1_per_GPa": 2.6, "kinetic_energy_and_motion": "O 51%, Cu 39%"}, {"frequency_cm-1": 280, "symmetry": "Ag", "allowed_in": "Raman", "gruneisen_parameter": 0.5, "slope_cm-1_per_GPa": 1.9, "kinetic_energy_and_motion": "O 87%"}, {"frequency_cm-1": 283, "symmetry": "Au", "allowed_in": "infrared", "gruneisen_parameter": -0.14, "slope_cm-1_per_GPa": -0.5, "kinetic_energy_and_motion": "O 85%"}, {"frequency_cm-1": 308, "symmetry": "Ag", "allowed_in": "Raman", "gruneisen_parameter": 0.74, "slope_cm-1_per_GPa": 3.0, "kinetic_energy_and_motion": "O 85%"}, {"frequency_cm-1": 310, "symmetry": "Au", "allowed_in": "infrared", "gruneisen_parameter": -0.06, "slope_cm-1_per_GPa": -0.2, "kinetic_energy_and_motion": "O 63%, Mo 21%, Cu 16%"}, {"frequency_cm-1": 320, "symmetry": "Ag", "allowed_in": "Raman", "gruneisen_parameter": 0.95, "slope_cm-1_per_GPa": 4.0, "kinetic_energy_and_motion": "O 43%, Mo 39%, Cu 18%"}, {"frequency_cm-1": 334, "symmetry": "Au", "allowed_in": "infrared", "gruneisen_parameter": 0.6, "slope_cm-1_per_GPa": 2.6, "kinetic_energy_and_motion": "O 60%, Cu 25%"}, {"frequency_cm-1": 359, "symmetry": "Au", "allowed_in": "infrared", "gruneisen_parameter": 0.12, "slope_cm-1_per_GPa": 0.6, "kinetic_energy_and_motion": "O 75%, Mo 22%"}, {"frequency_cm-1": 359, "symmetry": "Ag", "allowed_in": "Raman", "gruneisen_parameter": 1.1, "slope_cm-1_per_GPa": 5.2, "kinetic_energy_and_motion": "O 76%, Cu 20%"}, {"frequency_cm-1": 387, "symmetry": "Au", "allowed_in": "infrared", "gruneisen_parameter": 0.84, "slope_cm-1_per_GPa": 4.3, "kinetic_energy_and_motion": "O 88%"}, {"frequency_cm-1": 398, "symmetry": "Ag", "allowed_in": "Raman", "gruneisen_parameter": 0.0, "slope_cm-1_per_GPa": 0.0, "kinetic_energy_and_motion": "O 85%"}, {"frequency_cm-1": 416, "symmetry": "Ag", "allowed_in": "Raman", "gruneisen_parameter": 0.16, "slope_cm-1_per_GPa": 0.9, "kinetic_energy_and_motion": "O 84%"}, {"frequency_cm-1": 437, "symmetry": "Ag", "allowed_in": "Raman", "gruneisen_parameter": 0.38, "slope_cm-1_per_GPa": 2.2, "kinetic_energy_and_motion": "O 97%"}, {"frequency_cm-1": 456, "symmetry": "Au", "allowed_in": "infrared", "gruneisen_parameter": 0.45, "slope_cm-1_per_GPa": 2.7, "kinetic_energy_and_motion": "O 84%"}, {"frequency_cm-1": 509, "symmetry": "Au", "allowed_in": "infrared", "gruneisen_parameter": 0.42, "slope_cm-1_per_GPa": 2.9, "kinetic_energy_and_motion": "O 96%"}, {"frequency_cm-1": 527, "symmetry": "Ag", "allowed_in": "Raman", "gruneisen_parameter": 0.28, "slope_cm-1_per_GPa": 1.9, "kinetic_energy_and_motion": "O 99%; stretches Mo–O"}, {"frequency_cm-1": 549, "symmetry": "Au", "allowed_in": "infrared", "gruneisen_parameter": 0.36, "slope_cm-1_per_GPa": 2.6, "kinetic_energy_and_motion": "O 90%; stretches Mo–O"}, {"frequency_cm-1": 657, "symmetry": "Au", "allowed_in": "infrared", "gruneisen_parameter": 0.44, "slope_cm-1_per_GPa": 3.8, "kinetic_energy_and_motion": "O 87%; stretches Mo–O"}, {"frequency_cm-1": 662, "symmetry": "Ag", "allowed_in": "Raman", "gruneisen_parameter": 0.37, "slope_cm-1_per_GPa": 3.2, "kinetic_energy_and_motion": "O 95%; stretches Mo–O"}, {"frequency_cm-1": 704, "symmetry": "Ag", "allowed_in": "Raman", "gruneisen_parameter": 0.5, "slope_cm-1_per_GPa": 4.7, "kinetic_energy_and_motion": "O 92%; stretches Mo–O"}, {"frequency_cm-1": 763, "symmetry": "Au", "allowed_in": "infrared", "gruneisen_parameter": -0.33, "slope_cm-1_per_GPa": -3.4, "kinetic_energy_and_motion": "O 86%; stretches Mo–O"}, {"frequency_cm-1": 819, "symmetry": "Ag", "allowed_in": "Raman", "gruneisen_parameter": -0.55, "slope_cm-1_per_GPa": -6.0, "kinetic_energy_and_motion": "O 87%; stretches Mo–O"}, {"frequency_cm-1": 873, "symmetry": "Au", "allowed_in": "infrared", "gruneisen_parameter": -0.18, "slope_cm-1_per_GPa": -2.1, "kinetic_energy_and_motion": "O 94%; stretches Mo–O"}, {"frequency_cm-1": 874, "symmetry": "Ag", "allowed_in": "Raman", "gruneisen_parameter": 0.12, "slope_cm-1_per_GPa": 1.4, "kinetic_energy_and_motion": "O 90%; stretches Mo–O"}], "bulk_modulus_GPa": 76, "percent_change_of_axes_for_1_percent_of_volume": {"a": 0.54, "b": 0.17, "c": 0.46}}, "measured": ["Measured: bulk modulus 67 GPa (α, powder, second-order Birch-Murnaghan fit, B0' fixed at 4, high-pressure XRD).", "Measured: bulk modulus 68 GPa (γ, third-order Birch-Murnaghan fit, B' = 3.1, high-pressure powder XRD).", "Measured: bulk modulus 68 GPa (γ, powder, third-order Birch-Murnaghan fit, B0' = 3.1, high-pressure XRD)."], "ground_state": {"method": "r²SCAN", "program": "dft", "energy_above_hull_meV_per_atom": 0, "magnetic_order": "antiferromagnetic"}, "notes_on_the_results": {"notes": ["The lines at 107 and 117 cm⁻¹ move too unevenly on the two sides to have a single slope. Squeezing and stretching give Grüneisen parameters of 2.51 and 1.05 at 107 cm⁻¹; 4.24 and 1.69 at 117 cm⁻¹. Any other figure for such a line is the mean of the two sides', and counts as no value.", "A separate calculation of its harmonic spectrum, by frozen waves, found no imaginary mode at its own wavevectors.", "The remaining notes are on the crystal's structure and ground state.", "Without a U, the gap in r²SCAN of a compound with moments on an open d shell can be several times too narrow."]}, "run_times": {"this_property": ["r²SCAN relaxation in a fixed cell, 11 runs (24 atoms, 160 k-points, spin-polarised): from 36 s (2 steps) to 74 s (6 steps) on 16 vCPUs, summing to 11 min.", "r²SCAN finite-difference Γ-point phonons with their ground state, 3 runs (24 atoms, 96 k-points, spin-polarised): 56 to 73 min each on 16 vCPUs (AMD EPYC), summing to 3.3 h.", "Together these used 57 vCPU-hours."]}}